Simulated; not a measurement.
{"series": "Responses to fields and strains: AlN with 8 Ca on cation sites and 8 X on cation sites, in a cell of 48 formula units, as a film at -2% strain", "what_changes": "the element X", "about": "These values are gathered from the members' own records, and the series may have further members that aren't given here. A pair of members is compared in the methods that have both. The methods disagree on it if two put it in opposite orders, each by more than any stated margin, and it's otherwise too close to tell if one is within that margin. Signs are counted likewise. A percentage is null where the mean size is within the margin. Agreement between methods doesn't show that they're right.", "quantities": [{"quantity": "the wurtzite phase's static permittivity along c", "methods_and_checks": ["DFT, for one domain at 0 K, from structures that the learned potential PET-MAD proposed. Each functional has its own relaxations. Against measurements, the static permittivity of stress-free cells in r²SCAN+rVV10 had errors of −35 to +15% (9 values) in AlN and its alloys."], "members": [{"member": "Ti", "r²SCAN+rVV10": 12.16, "r²SCAN": 12.35, "PBEsol": 12.97, "LDA": 12.62}, {"member": "Zr", "r²SCAN+rVV10": 12.36, "r²SCAN": 12.49, "PBEsol": 13.08, "LDA": 12.77}, {"member": "Hf", "r²SCAN+rVV10": 11.64, "r²SCAN": 11.79, "PBEsol": 12.31, "LDA": 12.0}, {"member": "Si", "r²SCAN+rVV10": 10.95, "r²SCAN": 11.78, "PBEsol": 11.43, "LDA": 10.95}], "agreement": {"margin": 0.05, "all methods": {"on_each_member's_sign": {"agree": 4, "disagree": 0}, "on_each_pair's_order": {"agree": 5, "disagree": 0, "too_close_to_tell": 1}}, "r²SCAN against r²SCAN+rVV10": {"on_each_member's_sign": {"agree": 4, "disagree": 0}, "on_each_pair's_order": {"agree": 5, "disagree": 0, "too_close_to_tell": 1}, "mean_difference": 0.325, "mean_absolute_difference_as_percent_of_the_mean_size": 2.8, "mean_absolute_difference_in_changes_between_members_as_percent_of_their_mean_size": 45.1}, "PBEsol against r²SCAN+rVV10": {"on_each_member's_sign": {"agree": 4, "disagree": 0}, "on_each_pair's_order": {"agree": 6, "disagree": 0}, "mean_difference": 0.67, "mean_absolute_difference_as_percent_of_the_mean_size": 5.7, "mean_absolute_difference_in_changes_between_members_as_percent_of_their_mean_size": 21.9}, "LDA against r²SCAN+rVV10": {"on_each_member's_sign": {"agree": 4, "disagree": 0}, "on_each_pair's_order": {"agree": 6, "disagree": 0}, "mean_difference": 0.307, "mean_absolute_difference_as_percent_of_the_mean_size": 2.6, "mean_absolute_difference_in_changes_between_members_as_percent_of_their_mean_size": 30.1}}}, {"quantity": "the wurtzite phase's e33, in C/m²", "methods_and_checks": ["DFT, for one domain at 0 K, from structures that the learned potential PET-MAD proposed. Each functional has its own relaxations. Against measurements, the constants e of stress-free cells in r²SCAN+rVV10 had errors of −13 to +24% (14 values) in AlN and its alloys."], "members": [{"member": "Ti", "r²SCAN+rVV10": 1.13, "r²SCAN": 1.04, "PBEsol": 1.21, "LDA": 1.33}, {"member": "Zr", "r²SCAN+rVV10": 1.36, "r²SCAN": 1.27, "PBEsol": 1.43, "LDA": 1.56}, {"member": "Hf", "r²SCAN+rVV10": 1.31, "r²SCAN": 1.21, "PBEsol": 1.36, "LDA": 1.47}, {"member": "Si", "r²SCAN+rVV10": 0.64, "r²SCAN": 0.29, "PBEsol": 0.81, "LDA": 0.96}], "agreement": {"margin": 0.015, "all methods": {"on_each_member's_sign": {"agree": 4, "disagree": 0}, "on_each_pair's_order": {"agree": 6, "disagree": 0}}, "r²SCAN against r²SCAN+rVV10": {"on_each_member's_sign": {"agree": 4, "disagree": 0}, "on_each_pair's_order": {"agree": 6, "disagree": 0}, "mean_difference": -0.158, "mean_absolute_difference_as_percent_of_the_mean_size": 14.2, "mean_absolute_difference_in_changes_between_members_as_percent_of_their_mean_size": 33.8}, "PBEsol against r²SCAN+rVV10": {"on_each_member's_sign": {"agree": 4, "disagree": 0}, "on_each_pair's_order": {"agree": 6, "disagree": 0}, "mean_difference": 0.0925, "mean_absolute_difference_as_percent_of_the_mean_size": 8.3, "mean_absolute_difference_in_changes_between_members_as_percent_of_their_mean_size": 15.8}, "LDA against r²SCAN+rVV10": {"on_each_member's_sign": {"agree": 4, "disagree": 0}, "on_each_pair's_order": {"agree": 6, "disagree": 0}, "mean_difference": 0.22, "mean_absolute_difference_as_percent_of_the_mean_size": 19.8, "mean_absolute_difference_in_changes_between_members_as_percent_of_their_mean_size": 20.5}}}, {"quantity": "the wurtzite phase's d33 with its plane clamped, in pm/V", "methods_and_checks": ["DFT, for one domain at 0 K, from structures that the learned potential PET-MAD proposed. Each functional has its own relaxations. Against measurements, the constants d of stress-free cells in r²SCAN+rVV10 had errors of −22 to +28% (9 values) in AlN and its alloys."], "members": [{"member": "Ti", "r²SCAN+rVV10": 3.99, "r²SCAN": 3.68, "PBEsol": 4.62, "LDA": 4.84}, {"member": "Zr", "r²SCAN+rVV10": 5.25, "r²SCAN": 4.89, "PBEsol": 5.91, "LDA": 6.21}, {"member": "Hf", "r²SCAN+rVV10": 4.93, "r²SCAN": 4.58, "PBEsol": 5.5, "LDA": 5.73}, {"member": "Si", "r²SCAN+rVV10": 1.96, "r²SCAN": 0.93, "PBEsol": 2.6, "LDA": 2.92}], "agreement": {"margin": 0.05, "all methods": {"on_each_member's_sign": {"agree": 4, "disagree": 0}, "on_each_pair's_order": {"agree": 6, "disagree": 0}}, "r²SCAN against r²SCAN+rVV10": {"on_each_member's_sign": {"agree": 4, "disagree": 0}, "on_each_pair's_order": {"agree": 6, "disagree": 0}, "mean_difference": -0.512, "mean_absolute_difference_as_percent_of_the_mean_size": 12.7, "mean_absolute_difference_in_changes_between_members_as_percent_of_their_mean_size": 20.1}, "PBEsol against r²SCAN+rVV10": {"on_each_member's_sign": {"agree": 4, "disagree": 0}, "on_each_pair's_order": {"agree": 6, "disagree": 0}, "mean_difference": 0.625, "mean_absolute_difference_as_percent_of_the_mean_size": 15.5, "mean_absolute_difference_in_changes_between_members_as_percent_of_their_mean_size": 2.6}, "LDA against r²SCAN+rVV10": {"on_each_member's_sign": {"agree": 4, "disagree": 0}, "on_each_pair's_order": {"agree": 6, "disagree": 0}, "mean_difference": 0.893, "mean_absolute_difference_as_percent_of_the_mean_size": 22.1, "mean_absolute_difference_in_changes_between_members_as_percent_of_their_mean_size": 5.5}}}, {"quantity": "the wurtzite phase's thickness coupling kt², in %", "methods_and_checks": ["DFT, for one domain at 0 K, from structures that the learned potential PET-MAD proposed. Each functional has its own relaxations. Against measurements, the coupling of stress-free cells in r²SCAN+rVV10 had errors of −4 to +94% (7 values) in AlN and its alloys."], "members": [{"member": "Ti", "r²SCAN+rVV10": 4.0, "r²SCAN": 3.4, "PBEsol": 4.7, "LDA": 5.4}, {"member": "Zr", "r²SCAN+rVV10": 6.1, "r²SCAN": 5.3, "PBEsol": 6.8, "LDA": 7.9}, {"member": "Hf", "r²SCAN+rVV10": 5.9, "r²SCAN": 5.0, "PBEsol": 6.4, "LDA": 7.3}, {"member": "Si", "r²SCAN+rVV10": 1.3, "r²SCAN": 0.3, "PBEsol": 2.0, "LDA": 2.8}], "agreement": {"margin": 0.15, "all methods": {"on_each_member's_sign": {"agree": 4, "disagree": 0}, "on_each_pair's_order": {"agree": 6, "disagree": 0}}, "r²SCAN against r²SCAN+rVV10": {"on_each_member's_sign": {"agree": 4, "disagree": 0}, "on_each_pair's_order": {"agree": 6, "disagree": 0}, "mean_difference": -0.825, "mean_absolute_difference_as_percent_of_the_mean_size": 19.1, "mean_absolute_difference_in_changes_between_members_as_percent_of_their_mean_size": 8.0}, "PBEsol against r²SCAN+rVV10": {"on_each_member's_sign": {"agree": 4, "disagree": 0}, "on_each_pair's_order": {"agree": 6, "disagree": 0}, "mean_difference": 0.65, "mean_absolute_difference_as_percent_of_the_mean_size": 15.0, "mean_absolute_difference_in_changes_between_members_as_percent_of_their_mean_size": 3.7}, "LDA against r²SCAN+rVV10": {"on_each_member's_sign": {"agree": 4, "disagree": 0}, "on_each_pair's_order": {"agree": 6, "disagree": 0}, "mean_difference": 1.53, "mean_absolute_difference_as_percent_of_the_mean_size": 35.3, "mean_absolute_difference_in_changes_between_members_as_percent_of_their_mean_size": 8.0}}}, {"quantity": "the wurtzite phase's C33, in GPa", "methods_and_checks": ["DFT, for one domain at 0 K, from structures that the learned potential PET-MAD proposed. Each functional has its own relaxations. Against measurements, the stiffness of stress-free cells in r²SCAN+rVV10 had errors of −16 to +14% (19 values) in AlN and its alloys."], "members": [{"member": "Ti", "r²SCAN+rVV10": 283.0, "r²SCAN": 281.0, "PBEsol": 263.0, "LDA": 274.0}, {"member": "Zr", "r²SCAN+rVV10": 260.0, "r²SCAN": 260.0, "PBEsol": 242.0, "LDA": 251.0}, {"member": "Hf", "r²SCAN+rVV10": 265.0, "r²SCAN": 265.0, "PBEsol": 248.0, "LDA": 257.0}, {"member": "Si", "r²SCAN+rVV10": 329.0, "r²SCAN": 314.0, "PBEsol": 311.0, "LDA": 329.0}], "agreement": {"margin": 1.5, "all methods": {"on_each_member's_sign": {"agree": 4, "disagree": 0}, "on_each_pair's_order": {"agree": 6, "disagree": 0}}, "r²SCAN against r²SCAN+rVV10": {"on_each_member's_sign": {"agree": 4, "disagree": 0}, "on_each_pair's_order": {"agree": 6, "disagree": 0}, "mean_difference": -4.25, "mean_absolute_difference_as_percent_of_the_mean_size": 1.5, "mean_absolute_difference_in_changes_between_members_as_percent_of_their_mean_size": 20.9}, "PBEsol against r²SCAN+rVV10": {"on_each_member's_sign": {"agree": 4, "disagree": 0}, "on_each_pair's_order": {"agree": 6, "disagree": 0}, "mean_difference": -18.2, "mean_absolute_difference_as_percent_of_the_mean_size": 6.4, "mean_absolute_difference_in_changes_between_members_as_percent_of_their_mean_size": 4.0}, "LDA against r²SCAN+rVV10": {"on_each_member's_sign": {"agree": 4, "disagree": 0}, "on_each_pair's_order": {"agree": 6, "disagree": 0}, "mean_difference": -6.5, "mean_absolute_difference_as_percent_of_the_mean_size": 2.3, "mean_absolute_difference_in_changes_between_members_as_percent_of_their_mean_size": 12.4}}}]}